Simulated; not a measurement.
{"formula": "Hf2FeIn", "space_group": "P4/mmm", "property": "relaxed structure and formation energy", "method": {"name": "r²SCAN", "program": "dft", "known_error": "On magnetic metals in our tests, it missed measured formation enthalpies by 0.08 eV per atom and volumes by 2% on average. Its competing phases and elements may have used any of our builds. Put on one zero, their energies agreed within 0.13 meV per atom in nine of ten, but about one magnetic run in fifty ended in another state."}, "notes": ["A learned potential took the relaxation's first steps, and DFT finished it. No distortion of lower symmetry was looked for, except any that an order of spins or orbitals brings, so the crystal may be unstable against one.", "The values with spin–orbit coupling rest on a further run, with no atom moved and the spins started along c. All the others leave it out.", "The hull is built from a list of measured and predicted phases of these elements, in the same method. Most of those were relaxed by a learned potential and then loosely by DFT, which in a few left the potential's cell as it was.", "In our tests the cohesive energies of 22 transition metals missed by 0.4 eV per atom on average, and a compound carries its elements' errors in proportion.", "The states at the Fermi level are averaged over about 0.1 eV.", "Our list of phases has no other structure of this formula, so none was compared.", "r²SCAN puts the magnetic metals Cr, Fe and Co too low in energy beside many of their compounds, so one that has been made can seem unstable, most of all where that element is among its competing phases. In our tests, the formation energies of CoSb, Co₂P, Zr₂Co, HfCo₂, FeGe, FeSi and Cr₃Si lay about 0.1 to 0.2 eV per atom above measured ones, but those of Pt's alloys with Cr or Fe (CrPt₃, FePt, FePt₃ and Fe₃Pt) lay about as far below.", "r²SCAN can give a metal moments that are too large, or that the real one lacks, and can choose the wrong order."], "caution": "Some of these results are doubtful; see the notes after them.", "structure": {"cell": {"a": 3.256, "c": 7.109}, "sites": [["Hf", "2g", 0, 0, 0.212], ["Fe", "1c", 0.5, 0.5, 0], ["In", "1d", 0.5, 0.5, 0.5]], "relaxed_in": "r²SCAN", "before_relaxation": {"source": "a calculated one from the Alexandria database", "space_group": "P4/mmm", "cell": {"a": 3.044, "c": 8.12}, "sites": [["Hf", "2g", 0, 0, 0.2001], ["Fe", "1c", 0.5, 0.5, 0], ["In", "1d", 0.5, 0.5, 0.5]]}}, "values": {"formation_energy_eV_per_atom": -0.192, "energy_above_hull_meV_per_atom": 51, "cohesive_energy_eV_per_atom": 5.14, "band_gap_eV": 0.0, "states_at_fermi_level_per_eV_per_atom": 0.33, "unenhanced_sommerfeld_coefficient_mJ_per_K2_per_mol_of_atoms": 0.78, "density_g_per_cm3": 11.63, "volume_Å3_per_atom": 18.84, "magnetic_order": "ferromagnetic", "kind_of_order_is_decided_in_this_method": true, "net_moment_μB_per_formula_unit": 0.97, "formation_energy_with_spin_orbit_eV_per_atom": -0.198, "band_gap_with_spin_orbit_eV": 0.0, "states_at_fermi_level_with_spin_orbit_per_eV_per_atom": 0.35, "dimensions_of_bonding": 3, "is_polar": false, "nearest_neighbours_Å": {"Hf–Fe": 2.75, "Hf–In": 3.08}, "neighbours": {"Hf": "4 Fe at 2.75 Å, 5 Hf (1 at 3.01 and 4 at 3.26 Å) and 4 In at 3.08 Å", "Fe": "8 Hf at 2.75 Å [cube]", "In": "8 Hf at 3.08 Å and 4 In at 3.26 Å"}, "shortest_distances_of_other_pairs_Å": {"Fe–Fe": 3.26, "Fe–In": 3.55}, "lowest_mixture_of_other_formulas": [{"formula": "Hf5In3", "space_group": "P4/mmm", "share_of_atoms": 0.5, "formation_energy_eV_per_atom": -0.231, "structure_is_from": "Alexandria"}, {"formula": "HfFe2", "space_group": "Fd-3m", "share_of_atoms": 0.375, "formation_energy_eV_per_atom": -0.256, "structure_is_from": "the Materials Project"}, {"formula": "HfIn", "space_group": "P4/mmm", "share_of_atoms": 0.125, "formation_energy_eV_per_atom": -0.257, "structure_is_by_analogy": true}], "energy_above_that_mixture_meV_per_atom": 51}, "notes_on_the_results": {"notes": ["The crystal's relaxation moved far from the starting structure.", "The formation energy is relative to hcp Hf, ferromagnetic bcc Fe and tetragonal In."]}, "run_times": {"relaxation_and_ground_state": ["The learned potential PET-OMat, first guess at the structure, which DFT may not use (4 atoms): 12 s on 4 vCPUs (AMD EPYC).", "r²SCAN single point, 18 runs: from 7 s (4 atoms, 432 k-points, light settings) to 29 s (8 atoms, 192 k-points, spin-polarised, light settings) on 4 vCPUs (AMD EPYC), summing to 4.3 min.", "r²SCAN single point, 3 runs (spin-polarised): from 9 s (16 atoms, 108 k-points, light settings) to 20 s (16 atoms, 128 k-points, light settings) on 16 vCPUs, summing to 46 s.", "r²SCAN relaxation, 2 runs (4 atoms, 486 k-points, spin-polarised): 22 s (8 steps) and 23 s (2 steps) on 4 vCPUs.", "r²SCAN relaxation, 2 runs (spin-polarised): 12 s (8 atoms, 256 k-points, 6 steps) and 20 s (4 atoms, 2,700 k-points, 5 steps) on 16 vCPUs (AMD EPYC).", "r²SCAN single point, 2 runs (4 atoms, spin-polarised, light settings): 17 s (384 k-points) and 25 s (512 k-points) on 4 vCPUs (AMD EPYC).", "r²SCAN single point with band energies (4 atoms, 2,700 k-points, bands at 270 k-points, spin-polarised): 17 s on 16 vCPUs (AMD EPYC).", "r²SCAN single point with density of states (4 atoms, 2,000 k-points, spin-polarised): 9 s on 16 vCPUs (AMD EPYC).", "r²SCAN+SOC single point with density of states (4 atoms, 2,000 k-points): 22 s on 16 vCPUs (AMD EPYC).", "Together these used 57 vCPU-minutes."]}}